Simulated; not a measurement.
{"formula": "RbAuZrTe3", "space_group": "P2_1/m", "property": "spin–orbit splittings at the band edges", "method": {"name": "r²SCAN with spin–orbit coupling", "program": "dft", "known_error": "In our tests on 11 semiconductors with no atom heavier than tellurium, r²SCAN's split-off energies were typically 5% under the measured ones (in Carrier and Wei, arXiv:cond-mat/0403409), while its gaps are usually too narrow, and its spin splittings have had only one test against measurement (Sakano et al., arXiv:1205.3005)."}, "notes": ["The bands, and so the gap, were made self-consistent with spin–orbit coupling, with no atom moved.", "The crystal has an inversion, which with time reversal keeps every level twofold, so no band's spins are split.", "Coordinates of k are in the reciprocal axes of the conventional cell.", "The remaining notes are on the crystal's structure and ground state.", "The ground state's two gaps alone don't show whether spin–orbit coupling has inverted the bands.", "Without spin–orbit coupling, a narrow gap in r²SCAN+rVV10 of a compound of Sb, Te, Hg or Tl can be too wide as well as too narrow."], "caution": "Some of these results are doubtful; see the notes after them.", "values": {"r²SCAN_gap_without_the_coupling_eV": 0.17, "r²SCAN_gap_with_the_coupling_eV": 0.08, "valence_top_at": "Γ", "conduction_bottom_at": "zone-boundary point k = (0, 0, 0.5)", "valence_spin_splitting_meV": 0, "valence_spin_splitting_coefficient_α_eV_Å": 0, "conduction_spin_splitting_meV": 0, "conduction_spin_splitting_coefficient_α_eV_Å": 0}, "structure": {"cell": {"a": 8.987, "b": 4.203, "c": 10.866, "beta": 112.52}, "sites": [["Rb", "2e", 0.239, 0.25, 0.2134], ["Au", "2e", 0.4159, 0.25, 0.8898], ["Zr", "2e", 0.7974, 0.25, 0.3281], ["Te", "2e", 0.4114, 0.25, 0.6384], ["Te", "2e", 0.7609, 0.25, 0.0576], ["Te", "2e", 0.9544, 0.25, 0.6262]], "relaxed_in": "r²SCAN+rVV10", "starting_structure": "a calculated one from the Alexandria database"}, "ground_state": {"method": "r²SCAN+rVV10", "program": "dft", "energy_above_hull_meV_per_atom": 0, "magnetic_order": "none"}, "notes_on_the_results": {"notes": ["In so narrow a gap the coupling may have inverted the bands, which this calculation doesn't check.", "Without the coupling, neither edge is a threefold level that lies clear of the other bands, so no split-off energy is given."]}, "run_times": {"this_property": ["r²SCAN single point, 2 runs (12 atoms): 16 s (30 k-points) and 39 s (120 k-points) on 4 vCPUs (Intel Xeon).", "r²SCAN single point with band energies, 2 runs (12 atoms, 60 k-points): 6 s (bands at 30 k-points) and 9 s (bands at 120 k-points) on 16 vCPUs (AMD EPYC).", "r²SCAN single point with band energies (12 atoms, 60 k-points, bands at 10 k-points): 22 s on 4 vCPUs (Intel Xeon).", "r²SCAN+SOC single point with band energies (12 atoms, 48 k-points, with a search for the band edges over many further k-points): 53 s on 16 vCPUs (Intel Xeon).", "Together these used 23 vCPU-minutes."]}}